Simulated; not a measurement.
{"material": "bilayer SnSe", "family": "bilayers of layered halides, oxides and other crystals", "design": {"layer": "SnSe"}, "joint": "bilayer SnSe", "method": "Two layers in vacuum, at 0 K, with their atoms and lattice relaxed in r²SCAN+rVV10 (PAW, 500 eV, and 700 eV for the lattice). They are also pressed up to 1.2 Å closer and relaxed again, and the lower minimum is kept. Stiffnesses are those between the layers' centres of mass, with each plane of atoms free to move as a whole, and that for shear is the mean of two directions. The parted layers keep the joint's lattice. Where a crystal has two unlike gaps that alternate, only one is calculated. Band gaps are found on a k-mesh, where any spin–orbit shift is r²SCAN's, and any shift to HSE06 is interpolated from a mesh that may be coarser. Energies and forces have no spin–orbit coupling or dipole correction. No other stacking, magnetic order or charge-density wave is sought.", "check_against_measurements": {"summary": "The gap was compared with those of 43 bulk crystals (Crystallography Open Database), 36 of them with halogens outermost. On the 40 that gave a value it was 0.02 Å too wide on average, and 0.11 Å off in a change between two of them, against 1.0 Å for predicting none. Only three had gaps under 2 Å, which came out about 0.16 Å too narrow, and without them the error is 0.09 Å against 0.46. All but one had at most 8 atoms in a layer's cell, as only half of the list does. The comparison leaves out hydroxides, which are unchecked, and five layers with pnictogens outermost that had been compared earlier, one of which was 1.1 Å wider than its bulk crystal. The stiffnesses were compared with 13 crystals' each, nearly all from a bulk crystal's elastic constants or vibrations, which needn't be a bilayer's. A change in the shear stiffness was off by a factor of 2.3, against 2.7 for predicting none, and one in the normal stiffness by a factor of 2.6, which is no better than predicting none. Without that same pnictogen the factors are 1.5 and 1.9. The work of separation is unchecked.", "properties": {"gap between the layers": {"bar": "met", "least_change_taken_as_resolved": "0.35 Å"}}, "failed": {"normal stiffness": "an error in a change of 0.96 in the logarithm, against a bar of 0.25 and 0.88 for predicting no change"}}, "start": "The layers began as they lie in a measured crystal, of space group 62 (the Crystallography Open Database's entry 1537699; Kristallografiya 24, 874, 1979). Their gap began at 2.81 Å. Once relaxed, they were pressed 1.1 Å closer and relaxed again, which led to the same energy, within 0.002 J/m².", "spins": "The calculation has no spin polarisation.", "k_mesh": [13, 12], "values": {"normal_stiffness_GPa_per_nm": 94.3, "breathing_mode_per_cm": 38.9, "breathing_mode_share_of_rigid_motion": 0.99, "shear_stiffness_GPa_per_nm": 36.8, "shear_modes_per_cm": [23.4, 24.9], "gap_between_outermost_nuclei_angstrom": 2.771, "nearest_atoms": "Se–Sn", "nearest_distance_angstrom": 3.54, "work_of_separation_J_per_m2": 0.501, "rigid_pull_angstrom_and_J_per_m2": [[-0.359, 0.0895], [-0.179, 0.0186], [0.001, 0.0], [0.181, 0.0135], [0.361, 0.0457], [0.541, 0.0873], [0.721, 0.1325], [0.901, 0.1773], [1.081, 0.2196]], "one_layer_as_it_lies_in_the_joint": {"method": "HSE06 plus r²SCAN's spin–orbit shift", "band_gap_eV": 1.63}, "bilayer": {"method": "HSE06 plus r²SCAN's spin–orbit shift", "band_gap_eV": 1.41}}, "structure_before_relaxing": {"lattice_angstrom": [[4.19, 0.0, 0.0], [0.0, 4.46, 0.0], [0.0, 0.0, 22.68]], "symbols": ["Sn", "Se", "Se", "Sn", "Sn", "Se", "Se", "Sn"], "positions_angstrom": [[3.142, 4.054, 7.035], [1.048, 2.159, 7.263], [3.142, 4.389, 9.707], [1.048, 1.824, 9.935], [3.142, 2.636, 12.745], [1.048, 0.071, 12.973], [3.142, 2.301, 15.417], [1.048, 0.406, 15.645]], "layer": [0, 0, 0, 0, 1, 1, 1, 1]}, "structure": {"lattice_angstrom": [[4.139, 0.0, 0.0], [0.0, 4.5408, 0.0], [0.0, 0.0, 25.92]], "symbols": ["Sn", "Se", "Se", "Sn", "Sn", "Se", "Se", "Sn"], "positions_angstrom": [[3.104, 4.091, 8.6], [1.035, 2.238, 8.878], [3.104, 4.507, 11.278], [1.035, 1.808, 11.574], [3.104, 2.732, 14.345], [1.035, 0.034, 14.641], [3.104, 2.303, 17.041], [1.035, 0.45, 17.319]], "layer": [0, 0, 0, 0, 1, 1, 1, 1]}, "run_times": ["r²SCAN+rVV10 relaxation of the lattice in the DFT code, 2 runs (8 atoms): 69 to 118 s each on 16 vCPUs (AMD EPYC).", "r²SCAN+rVV10 relaxation (8 atoms): 11 s on 16 vCPUs (AMD EPYC).", "r²SCAN+rVV10 relaxation, 2 runs (4 atoms): 133 s each on 4 vCPUs (Intel Xeon).", "r²SCAN+rVV10 single points, 6 runs (8 atoms): 78 to 172 s each on 16 vCPUs (AMD EPYC).", "r²SCAN+rVV10 band edges, 4 runs (4 to 8 atoms): 5 to 10 s each on 16 vCPUs (AMD EPYC, Intel Xeon).", "r²SCAN spin–orbit band edges, 2 runs (4 to 8 atoms): 29 to 147 s each on 16 vCPUs (AMD EPYC, Intel Xeon).", "HSE06 band edges, 2 runs (4 to 8 atoms): 36 to 102 s each on 16 vCPUs (AMD EPYC)."]}